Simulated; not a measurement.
{"material": "amorphous Ti₀.₇Nb₀.₃O₁.₈₄N₀.₂ on GaN", "family": "amorphous insulators on GaN and silicon carbide", "design": {"channel": "GaN", "host": "Ti", "guest": "Nb", "share": 0.3, "nitrogen": 0.1}, "what": "one periodic stack of amorphous Ti₀.₇Nb₀.₃O₁.₈₄N₀.₂ and GaN(0001), with two interfaces", "formula": "Ga120Nb11Ti26H18N129O75", "method": "Quenched from the melt with the learned potential PET-MAD, and partly relaxed in r²SCAN with the channel's inner planes held. The barriers use this stack's line-up, HSE06 edges for the channel, and dielectric-dependent PBE0 edges for the vibrating glass. The channel is two mirrored halves, whose backs are capped with hydrogen and face each other across a gap.", "check_against_measurements": {"summary": "Barriers for holes were compared with 18 photoemission values from three groups, mostly of simple oxides on GaN. A change of insulator within one group's values was 0.63 eV off, against 1.03 eV for predicting no change, but among the metal oxides alone it was hardly better than predicting no change. Barriers for electrons failed the same check (1.6 eV off, no better than no change), and oxynitrides, the interface's own dipole and the other properties are unchecked.", "properties": {"barrier for holes": {"bar": "missed, with an error in a change of 0.63 eV, where 0.5 was allowed and predicting no change gives 1.03", "least_change_taken_as_resolved": "0.65 eV"}}, "failed": {"barrier for electrons": "an error in a change of 1.63 eV, against a bar of 0.50 and 1.60 for predicting no change"}}, "known_limit": "Against 12 measured cases on GaN and SiC, ten of this method's conduction edges were within about 0.8 eV, as often high as low. MgO's was about 3 eV too low, and that of an oxide of Al and Ti 1.5 eV too high. So a change in the barrier for electrons between insulators was no better than predicting none.", "caveats": ["By our own rule, a cell is partly crystallised if its cations' strongest Bragg peak is over half a perfect crystal's. Glassy ones have 0.15 to 0.4 of it, and some lie between.", "The hybrid's gaps of these glasses can miss those of real films by about 2 eV either way. Silica's is 9.9 eV against a measured 8.9 (Afanas'ev and Stesmans, 2000), and MgO's barriers on GaN are 2.3 eV for holes and 0.1 for electrons, against a measured 1.2 and 2.8 (Supardan and colleagues, 2019)."], "against_photoemission": "This very pair wasn't compared. In the check's TiO₂ on GaN, the insulator's conduction edge over the channel's valence edge is 0.53 eV above one group's measured value, and the barrier for holes is 0.34 eV above one group's measured value. Nitrogen moves the valence edge, and this design may miss by another amount.", "quench_ps": 13.8, "partly_crystallised": false, "strongest_bragg_peak_of_the_cations": 0.317, "barriers_ev": {"electrons": 0.474, "holes": 0.47}, "r2scan_gap_at_one_k_point_ev": 2.426, "largest_force_left_ev_angstrom": 0.333, "structure_from_learned_potential": {"lattice_angstrom": [[9.567, 5.524, 0.0], [-9.567, 5.524, 0.0], [0.0, 0.0, 45.732]], "sites_fractional": [["Ga", 0.0041, 0.5006, 0.6123], ["Ga", 0.1702, 0.8305, 0.6151], ["Ga", 0.0028, 0.9997, 0.6128], ["Ga", 0.1724, 0.3358, 0.6114], ["Ga", 0.3374, 0.667, 0.6133], ["Ga", 0.3348, 0.166, 0.6134], ["Ga", 0.5034, 0.4983, 0.6127], ["Ga", 0.67, 0.8327, 0.6142], ["Ga", 0.5008, 0.9975, 0.6159], ["Ga", 0.6675, 0.3327, 0.613], ["Ga", 0.8332, 0.665, 0.6113], ["Ga", 0.8372, 0.1665, 0.6143], ["N", 0.1714, 0.6676, 0.5992], ["N", 0.3353, 0.9976, 0.6002], ["N", 0.17, 0.167, 0.5987], ["N", 0.3383, 0.502, 0.5991], ["N", 0.5033, 0.8348, 0.6001], ["N", 0.5011, 0.3319, 0.5988], ["N", 0.6663, 0.6662, 0.5984], ["N", 0.8344, 0.9985, 0.5995], ["N", 0.6679, 0.1641, 0.6013], ["N", 0.8353, 0.4979, 0.5994], ["N", 0.0043, 0.8325, 0.6004], ["N", 0.0028, 0.3337, 0.5991], ["Ga", 0.1678, 0.6675, 0.5567], ["Ga", 0.3338, 0.9993, 0.5574], ["Ga", 0.1674, 0.1666, 0.5564], ["Ga", 0.3343, 0.5007, 0.5565], ["Ga", 0.5006, 0.834, 0.5573], ["Ga", 0.4998, 0.3331, 0.5565], ["Ga", 0.666, 0.6669, 0.5563], ["Ga", 0.8331, 0.9995, 0.557], ["Ga", 0.6664, 0.1656, 0.5576], ["Ga", 0.8334, 0.4994, 0.5565], ["Ga", 0.0014, 0.8336, 0.557], ["Ga", 0.0, 0.3331, 0.5565], ["N", 0.0, 0.5, 0.5427], ["N", 0.1667, 0.8333, 0.5427], ["N", 0.0, 0.0, 0.5427], ["N", 0.1667, 0.3333, 0.5427], ["N", 0.3333, 0.6667, 0.5427], ["N", 0.3333, 0.1667, 0.5427], ["N", 0.5, 0.5, 0.5427], ["N", 0.6667, 0.8333, 0.5427], ["N", 0.5, 0.0, 0.5427], ["N", 0.6667, 0.3333, 0.5427], ["N", 0.8333, 0.6667, 0.5427], ["N", 0.8333, 0.1667, 0.5427], ["Ga", 0.0, 0.5, 0.4999], ["Ga", 0.1667, 0.8333, 0.4999], ["Ga", 0.0, 0.0, 0.4999], ["Ga", 0.1667, 0.3333, 0.4999], ["Ga", 0.3333, 0.6667, 0.4999], ["Ga", 0.3333, 0.1667, 0.4999], ["Ga", 0.5, 0.5, 0.4999], ["Ga", 0.6667, 0.8333, 0.4999], ["Ga", 0.5, 0.0, 0.4999], ["Ga", 0.6667, 0.3333, 0.4999], ["Ga", 0.8333, 0.6667, 0.4999], ["Ga", 0.8333, 0.1667, 0.4999], ["N", 0.1667, 0.6667, 0.4859], ["N", 0.3333, 1.0, 0.4859], ["N", 0.1667, 0.1667, 0.4859], ["N", 0.3333, 0.5, 0.4859], ["N", 0.5, 0.8333, 0.4859], ["N", 0.5, 0.3333, 0.4859], ["N", 0.6667, 0.6667, 0.4859], ["N", 0.8333, 1.0, 0.4859], ["N", 0.6667, 0.1667, 0.4859], ["N", 0.8333, 0.5, 0.4859], ["N", 0.0, 0.8333, 0.4859], ["N", 1.0, 0.3333, 0.4859], ["Ga", 0.1667, 0.6667, 0.4432], ["Ga", 0.3333, 1.0, 0.4432], ["Ga", 0.1667, 0.1667, 0.4432], ["Ga", 0.3333, 0.5, 0.4432], ["Ga", 0.5, 0.8333, 0.4432], ["Ga", 0.5, 0.3333, 0.4432], ["Ga", 0.6667, 0.6667, 0.4432], ["Ga", 0.8333, 1.0, 0.4432], ["Ga", 0.6667, 0.1667, 0.4432], ["Ga", 0.8333, 0.5, 0.4432], ["Ga", 0.0, 0.8333, 0.4432], ["Ga", 1.0, 0.3333, 0.4432], ["N", 0.0, 0.5, 0.4292], ["N", 0.1667, 0.8333, 0.4292], ["N", 0.0, 0.0, 0.4292], ["N", 0.1667, 0.3333, 0.4292], ["N", 0.3333, 0.6667, 0.4292], ["N", 0.3333, 0.1667, 0.4292], ["N", 0.5, 0.5, 0.4292], ["N", 0.6667, 0.8333, 0.4292], ["N", 0.5, 0.0, 0.4292], ["N", 0.6667, 0.3333, 0.4292], ["N", 0.8333, 0.6667, 0.4292], ["N", 0.8333, 0.1667, 0.4292], ["Ga", 0.0, 0.5, 0.3864], ["Ga", 0.1667, 0.8333, 0.3864], ["Ga", 0.0, 0.0, 0.3864], ["Ga", 0.1667, 0.3333, 0.3864], ["Ga", 0.3333, 0.6667, 0.3864], ["Ga", 0.3333, 0.1667, 0.3864], ["Ga", 0.5, 0.5, 0.3864], ["Ga", 0.6667, 0.8333, 0.3864], ["Ga", 0.5, 0.0, 0.3864], ["Ga", 0.6667, 0.3333, 0.3864], ["Ga", 0.8333, 0.6667, 0.3864], ["Ga", 0.8333, 0.1667, 0.3864], ["N", 0.1667, 0.6667, 0.3724], ["N", 0.3333, 1.0, 0.3724], ["N", 0.1667, 0.1667, 0.3724], ["N", 0.3333, 0.5, 0.3724], ["N", 0.5, 0.8333, 0.3724], ["N", 0.5, 0.3333, 0.3724], ["N", 0.6667, 0.6667, 0.3724], ["N", 0.8333, 1.0, 0.3724], ["N", 0.6667, 0.1667, 0.3724], ["N", 0.8333, 0.5, 0.3724], ["N", 0.0, 0.8333, 0.3724], ["N", 1.0, 0.3333, 0.3724], ["H", 0.3333, 1.0, 0.3501], ["H", 0.1667, 0.1667, 0.3501], ["H", 0.3333, 0.5, 0.3501], ["H", 0.5, 0.8333, 0.3501], ["H", 0.6667, 0.6667, 0.3501], ["H", 0.6667, 0.1667, 0.3501], ["H", 0.8333, 0.5, 0.3501], ["H", 0.0, 0.8333, 0.3501], ["H", 1.0, 0.3333, 0.3501], ["Ga", 0.9985, 0.5049, 0.0019], ["Ga", 0.1612, 0.8363, 0.001], ["Ga", 0.9948, 0.0012, 0.0017], ["Ga", 0.1679, 0.3345, 0.9975], ["Ga", 0.3261, 0.6658, 0.9995], ["Ga", 0.3281, 0.1663, 0.0], ["Ga", 0.4987, 0.5015, 0.0002], ["Ga", 0.6613, 0.8326, 1.0], ["Ga", 0.4943, 0.9958, 0.9996], ["Ga", 0.668, 0.3346, 0.0011], ["Ga", 0.8291, 0.6693, 0.0029], ["Ga", 0.8282, 0.1661, 0.9982], ["N", 0.1646, 0.6709, 0.0153], ["N", 0.3312, 0.0017, 0.0139], ["N", 0.1623, 0.1686, 0.0143], ["N", 0.3306, 0.5003, 0.0134], ["N", 0.4942, 0.8298, 0.0139], ["N", 0.4987, 0.3334, 0.0131], ["N", 0.6624, 0.6684, 0.0151], ["N", 0.8267, 0.0012, 0.014], ["N", 0.6619, 0.1637, 0.0136], ["N", 0.8306, 0.5024, 0.0158], ["N", 0.9956, 0.8354, 0.0155], ["N", 0.9981, 0.3335, 0.0118], ["Ga", 0.1671, 0.6676, 0.0572], ["Ga", 0.3334, 0.0003, 0.0566], ["Ga", 0.1663, 0.1675, 0.0567], ["Ga", 0.3326, 0.4999, 0.0562], ["Ga", 0.4992, 0.8325, 0.0565], ["Ga", 0.4999, 0.3334, 0.0564], ["Ga", 0.6659, 0.6672, 0.0572], ["Ga", 0.8321, 0.0002, 0.0566], ["Ga", 0.6663, 0.1658, 0.0564], ["Ga", 0.8332, 0.5003, 0.0577], ["Ga", 0.9999, 0.8337, 0.0575], ["Ga", 0.0, 0.3326, 0.0558], ["N", 0.0, 0.5, 0.0708], ["N", 0.1667, 0.8333, 0.0708], ["N", 0.0, 0.0, 0.0708], ["N", 0.1667, 0.3333, 0.0708], ["N", 0.3333, 0.6667, 0.0708], ["N", 0.3333, 0.1667, 0.0708], ["N", 0.5, 0.5, 0.0708], ["N", 0.6667, 0.8333, 0.0708], ["N", 0.5, 0.0, 0.0708], ["N", 0.6667, 0.3333, 0.0708], ["N", 0.8333, 0.6667, 0.0708], ["N", 0.8333, 0.1667, 0.0708], ["Ga", 0.0, 0.5, 0.1136], ["Ga", 0.1667, 0.8333, 0.1136], ["Ga", 0.0, 0.0, 0.1136], ["Ga", 0.1667, 0.3333, 0.1136], ["Ga", 0.3333, 0.6667, 0.1136], ["Ga", 0.3333, 0.1667, 0.1136], ["Ga", 0.5, 0.5, 0.1136], ["Ga", 0.6667, 0.8333, 0.1136], ["Ga", 0.5, 0.0, 0.1136], ["Ga", 0.6667, 0.3333, 0.1136], ["Ga", 0.8333, 0.6667, 0.1136], ["Ga", 0.8333, 0.1667, 0.1136], ["N", 0.1667, 0.6667, 0.1276], ["N", 0.3333, 1.0, 0.1276], ["N", 0.1667, 0.1667, 0.1276], ["N", 0.3333, 0.5, 0.1276], ["N", 0.5, 0.8333, 0.1276], ["N", 0.5, 0.3333, 0.1276], ["N", 0.6667, 0.6667, 0.1276], ["N", 0.8333, 1.0, 0.1276], ["N", 0.6667, 0.1667, 0.1276], ["N", 0.8333, 0.5, 0.1276], ["N", 0.0, 0.8333, 0.1276], ["N", 1.0, 0.3333, 0.1276], ["Ga", 0.1667, 0.6667, 0.1704], ["Ga", 0.3333, 1.0, 0.1704], ["Ga", 0.1667, 0.1667, 0.1704], ["Ga", 0.3333, 0.5, 0.1704], ["Ga", 0.5, 0.8333, 0.1704], ["Ga", 0.5, 0.3333, 0.1704], ["Ga", 0.6667, 0.6667, 0.1704], ["Ga", 0.8333, 1.0, 0.1704], ["Ga", 0.6667, 0.1667, 0.1704], ["Ga", 0.8333, 0.5, 0.1704], ["Ga", 0.0, 0.8333, 0.1704], ["Ga", 1.0, 0.3333, 0.1704], ["N", 0.0, 0.5, 0.1844], ["N", 0.1667, 0.8333, 0.1844], ["N", 0.0, 0.0, 0.1844], ["N", 0.1667, 0.3333, 0.1844], ["N", 0.3333, 0.6667, 0.1844], ["N", 0.3333, 0.1667, 0.1844], ["N", 0.5, 0.5, 0.1844], ["N", 0.6667, 0.8333, 0.1844], ["N", 0.5, 0.0, 0.1844], ["N", 0.6667, 0.3333, 0.1844], ["N", 0.8333, 0.6667, 0.1844], ["N", 0.8333, 0.1667, 0.1844], ["Ga", 0.0, 0.5, 0.2272], ["Ga", 0.1667, 0.8333, 0.2272], ["Ga", 0.0, 0.0, 0.2272], ["Ga", 0.1667, 0.3333, 0.2272], ["Ga", 0.3333, 0.6667, 0.2272], ["Ga", 0.3333, 0.1667, 0.2272], ["Ga", 0.5, 0.5, 0.2272], ["Ga", 0.6667, 0.8333, 0.2272], ["Ga", 0.5, 0.0, 0.2272], ["Ga", 0.6667, 0.3333, 0.2272], ["Ga", 0.8333, 0.6667, 0.2272], ["Ga", 0.8333, 0.1667, 0.2272], ["N", 0.1667, 0.6667, 0.2412], ["N", 0.3333, 1.0, 0.2412], ["N", 0.1667, 0.1667, 0.2412], ["N", 0.3333, 0.5, 0.2412], ["N", 0.5, 0.8333, 0.2412], ["N", 0.5, 0.3333, 0.2412], ["N", 0.6667, 0.6667, 0.2412], ["N", 0.8333, 1.0, 0.2412], ["N", 0.6667, 0.1667, 0.2412], ["N", 0.8333, 0.5, 0.2412], ["N", 0.0, 0.8333, 0.2412], ["N", 1.0, 0.3333, 0.2412], ["H", 0.3333, 1.0, 0.2635], ["H", 0.1667, 0.1667, 0.2635], ["H", 0.3333, 0.5, 0.2635], ["H", 0.5, 0.8333, 0.2635], ["H", 0.6667, 0.6667, 0.2635], ["H", 0.6667, 0.1667, 0.2635], ["H", 0.8333, 0.5, 0.2635], ["H", 0.0, 0.8333, 0.2635], ["H", 1.0, 0.3333, 0.2635], ["O", 0.1931, 0.3432, 0.9569], ["Ti", 0.7283, 0.245, 0.931], ["O", 0.193, 0.3709, 0.8181], ["O", 0.3994, 0.4049, 0.8582], ["N", 0.0154, 0.8254, 0.7471], ["O", 0.6185, 0.5166, 0.8141], ["O", 0.1964, 0.1538, 0.8603], ["O", 0.2998, 0.1671, 0.9609], ["O", 0.028, 0.0155, 0.8018], ["O", 0.461, 0.3297, 0.7604], ["O", 0.1904, 0.5123, 0.6977], ["N", 0.5989, 0.714, 0.8509], ["Ti", 0.8151, 0.425, 0.8723], ["Ti", 0.8613, 0.5508, 0.9426], ["O", 0.992, 0.6987, 0.9198], ["N", 0.4169, 0.1994, 0.8218], ["O", 0.226, 0.9437, 0.7977], ["O", 0.1361, 0.8375, 0.9612], ["Nb", 0.0406, 0.8669, 0.8215], ["Ti", 0.681, 0.6677, 0.6745], ["O", 0.6656, 0.5079, 0.7009], ["Ti", 0.0238, 0.1806, 0.6679], ["N", 0.9234, 0.8837, 0.8516], ["Ti", 0.7462, 0.6701, 0.8367], ["O", 0.5173, 0.5248, 0.9604], ["O", 0.7716, 0.4324, 0.9119], ["Ti", 0.199, 0.9624, 0.7583], ["Ti", 0.0233, 0.037, 0.8764], ["Nb", 0.5292, 0.3373, 0.6808], ["N", 0.5853, 0.8672, 0.7204], ["Ti", 0.5513, 0.8074, 0.8224], ["O", 0.7967, 0.6577, 0.6504], ["Nb", 0.1377, 0.6431, 0.6822], ["O", 0.6159, 0.3318, 0.8659], ["O", 0.1859, 0.3415, 0.6525], ["O", 0.7092, 0.003, 0.841], ["O", 0.0082, 0.5313, 0.8627], ["O", 0.2774, 0.6455, 0.9602], ["O", 0.4866, 0.6337, 0.6955], ["Ti", 0.2643, 0.5233, 0.7894], ["O", 0.5334, 0.0427, 0.8098], ["N", 0.3502, 0.1544, 0.6545], ["O", 0.0365, 0.1493, 0.7065], ["O", 0.395, 0.8163, 0.838], ["Nb", 0.5145, 0.8212, 0.6797], ["O", 0.3006, 0.8316, 0.912], ["O", 0.4843, 0.9677, 0.6579], ["O", 0.9956, 0.6251, 0.7071], ["O", 0.3623, 0.9671, 0.7486], ["O", 0.4816, 0.1729, 0.702], ["Ti", 0.7192, 0.1743, 0.8132], ["Nb", 0.1848, 0.648, 0.8476], ["O", 0.8035, 0.1446, 0.957], ["Ti", 0.3707, 0.983, 0.829], ["O", 0.1807, 0.9823, 0.7042], ["O", 0.3556, 0.354, 0.7016], ["Nb", 0.428, 0.2329, 0.8666], ["Ti", 0.2446, 0.4936, 0.9282], ["O", 0.2063, 0.3452, 0.9024], ["O", 0.0314, 0.5339, 0.652], ["O", 0.8741, 0.1821, 0.6538], ["Ti", 0.3063, 0.3009, 0.7408], ["Ti", 0.011, 0.9802, 0.7183], ["O", 0.5445, 0.8621, 0.7753], ["Ti", 0.9796, 0.8603, 0.9363], ["O", 0.166, 0.8199, 0.8452], ["Ti", 0.8824, 0.0293, 0.8172], ["N", 0.658, 0.9963, 0.9071], ["Nb", 0.5453, 0.3399, 0.7976], ["Nb", 0.3301, 0.0144, 0.6788], ["O", 0.8137, 0.6684, 0.9617], ["Ti", 0.3265, 0.4913, 0.6796], ["Ti", 0.4793, 0.9698, 0.9216], ["O", 0.326, 0.8015, 0.7018], ["O", 0.0189, 0.0312, 0.6524], ["O", 0.1539, 0.5881, 0.8104], ["O", 0.736, 0.8516, 0.8008], ["O", 0.551, 0.1596, 0.9201], ["O", 0.1294, 0.5459, 0.9154], ["O", 0.1065, 0.0169, 0.9128], ["O", 0.7908, 0.2636, 0.8479], ["O", 0.8448, 0.2776, 0.8984], ["O", 0.896, 0.7081, 0.8079], ["Ti", 0.8005, 0.1195, 0.8761], ["O", 0.2827, 0.6611, 0.7584], ["O", 0.8012, 0.5824, 0.8604], ["Ti", 0.7813, 0.9837, 0.9333], ["O", 0.853, 0.1493, 0.7954], ["O", 0.2544, 0.4067, 0.7587], ["O", 0.4808, 0.9627, 0.9601], ["O", 0.2781, 0.5509, 0.8637], ["O", 0.6054, 0.571, 0.9005], ["O", 0.8133, 0.8256, 0.9196], ["Ti", 0.4749, 0.5816, 0.877], ["Ti", 0.2052, 0.3385, 0.8551], ["N", 0.8561, 0.803, 0.7011], ["O", 0.6546, 0.8287, 0.9589], ["O", 0.6472, 0.3346, 0.6533], ["O", 0.966, 0.983, 0.962], ["O", 0.9754, 0.1588, 0.8526], ["O", 0.343, 0.659, 0.6547], ["O", 0.5015, 0.4878, 0.6542], ["O", 0.192, 0.8258, 0.6565], ["O", 0.7285, 0.3558, 0.9626], ["O", 0.7059, 0.6792, 0.7512], ["Nb", 0.8637, 0.6793, 0.7266], ["O", 0.6997, 0.3123, 0.7935], ["Ti", 0.2332, 0.2072, 0.9297], ["Ti", 0.6045, 0.6578, 0.9342], ["Ti", 0.1702, 0.7101, 0.9372], ["O", 0.4342, 0.6361, 0.9155], ["O", 0.8708, 0.9799, 0.7464], ["O", 0.3778, 0.2483, 0.9064], ["O", 0.9163, 0.083, 0.9028], ["Nb", 0.4111, 0.8285, 0.7434], ["O", 0.1807, 0.1135, 0.7497], ["Nb", 0.6978, 0.8421, 0.7553], ["N", 0.654, 0.8166, 0.6561], ["O", 0.4311, 0.63, 0.8034], ["O", 0.9988, 0.5446, 0.9626], ["O", 0.3986, 0.0456, 0.8669]]}, "structure_after_r2scan": {"lattice_angstrom": [[9.567, 5.524, 0.0], [-9.567, 5.524, 0.0], [0.0, 0.0, 45.732]], "sites_fractional": [["Ga", 0.0041, 0.5006, 0.6124], ["Ga", 0.1701, 0.8308, 0.6147], ["Ga", 0.0024, 0.0013, 0.6126], ["Ga", 0.1723, 0.3356, 0.612], ["Ga", 0.3356, 0.6655, 0.6131], ["Ga", 0.3354, 0.1669, 0.6128], ["Ga", 0.5035, 0.4983, 0.6127], ["Ga", 0.6693, 0.8326, 0.613], ["Ga", 0.4998, 0.9981, 0.6144], ["Ga", 0.6679, 0.3331, 0.613], ["Ga", 0.8336, 0.6659, 0.6118], ["Ga", 0.8369, 0.1668, 0.6143], ["N", 0.1708, 0.6676, 0.599], ["N", 0.3343, 0.9979, 0.5996], ["N", 0.1704, 0.1681, 0.5986], ["N", 0.3382, 0.5012, 0.5991], ["N", 0.5013, 0.8335, 0.5995], ["N", 0.5023, 0.3329, 0.5986], ["N", 0.6666, 0.6655, 0.5982], ["N", 0.8343, 0.9997, 0.5991], ["N", 0.6681, 0.1651, 0.6008], ["N", 0.8358, 0.499, 0.5995], ["N", 0.0042, 0.8335, 0.6004], ["N", 0.0034, 0.3341, 0.5992], ["Ga", 0.1676, 0.6674, 0.5567], ["Ga", 0.3335, 0.9994, 0.5571], ["Ga", 0.1675, 0.167, 0.5564], ["Ga", 0.3342, 0.5004, 0.5566], ["Ga", 0.5001, 0.8336, 0.557], ["Ga", 0.5001, 0.3334, 0.5564], ["Ga", 0.6662, 0.6666, 0.5563], ["Ga", 0.8332, 1.0, 0.5568], ["Ga", 0.6667, 0.1659, 0.5574], ["Ga", 0.8335, 0.4997, 0.5567], ["Ga", 0.0012, 0.8337, 0.5571], ["Ga", 0.0003, 0.3333, 0.5567], ["N", 0.0, 0.5, 0.5427], ["N", 0.1667, 0.8333, 0.5427], ["N", 0.0, 0.0, 0.5427], ["N", 0.1667, 0.3333, 0.5427], ["N", 0.3333, 0.6667, 0.5427], ["N", 0.3333, 0.1667, 0.5427], ["N", 0.5, 0.5, 0.5427], ["N", 0.6667, 0.8333, 0.5427], ["N", 0.5, 0.0, 0.5427], ["N", 0.6667, 0.3333, 0.5427], ["N", 0.8333, 0.6667, 0.5427], ["N", 0.8333, 0.1667, 0.5427], ["Ga", 0.0, 0.5, 0.4999], ["Ga", 0.1667, 0.8333, 0.4999], ["Ga", 0.0, 0.0, 0.4999], ["Ga", 0.1667, 0.3333, 0.4999], ["Ga", 0.3333, 0.6667, 0.4999], ["Ga", 0.3333, 0.1667, 0.4999], ["Ga", 0.5, 0.5, 0.4999], ["Ga", 0.6667, 0.8333, 0.4999], ["Ga", 0.5, 0.0, 0.4999], ["Ga", 0.6667, 0.3333, 0.4999], ["Ga", 0.8333, 0.6667, 0.4999], ["Ga", 0.8333, 0.1667, 0.4999], ["N", 0.1667, 0.6667, 0.4859], ["N", 0.3333, 1.0, 0.4859], ["N", 0.1667, 0.1667, 0.4859], ["N", 0.3333, 0.5, 0.4859], ["N", 0.5, 0.8333, 0.4859], ["N", 0.5, 0.3333, 0.4859], ["N", 0.6667, 0.6667, 0.4859], ["N", 0.8333, 1.0, 0.4859], ["N", 0.6667, 0.1667, 0.4859], ["N", 0.8333, 0.5, 0.4859], ["N", 0.0, 0.8333, 0.4859], ["N", 1.0, 0.3333, 0.4859], ["Ga", 0.1667, 0.6667, 0.4432], ["Ga", 0.3333, 1.0, 0.4432], ["Ga", 0.1667, 0.1667, 0.4432], ["Ga", 0.3333, 0.5, 0.4432], ["Ga", 0.5, 0.8333, 0.4432], ["Ga", 0.5, 0.3333, 0.4432], ["Ga", 0.6667, 0.6667, 0.4432], ["Ga", 0.8333, 1.0, 0.4432], ["Ga", 0.6667, 0.1667, 0.4432], ["Ga", 0.8333, 0.5, 0.4432], ["Ga", 0.0, 0.8333, 0.4432], ["Ga", 1.0, 0.3333, 0.4432], ["N", 0.0, 0.5, 0.4292], ["N", 0.1667, 0.8333, 0.4292], ["N", 0.0, 0.0, 0.4292], ["N", 0.1667, 0.3333, 0.4292], ["N", 0.3333, 0.6667, 0.4292], ["N", 0.3333, 0.1667, 0.4292], ["N", 0.5, 0.5, 0.4292], ["N", 0.6667, 0.8333, 0.4292], ["N", 0.5, 0.0, 0.4292], ["N", 0.6667, 0.3333, 0.4292], ["N", 0.8333, 0.6667, 0.4292], ["N", 0.8333, 0.1667, 0.4292], ["Ga", 0.0, 0.5, 0.3864], ["Ga", 0.1667, 0.8333, 0.3864], ["Ga", 0.0, 0.0, 0.3864], ["Ga", 0.1667, 0.3333, 0.3864], ["Ga", 0.3333, 0.6667, 0.3864], ["Ga", 0.3333, 0.1667, 0.3864], ["Ga", 0.5, 0.5, 0.3864], ["Ga", 0.6667, 0.8333, 0.3864], ["Ga", 0.5, 0.0, 0.3864], ["Ga", 0.6667, 0.3333, 0.3864], ["Ga", 0.8333, 0.6667, 0.3864], ["Ga", 0.8333, 0.1667, 0.3864], ["N", 0.1667, 0.6667, 0.3724], ["N", 0.3333, 1.0, 0.3724], ["N", 0.1667, 0.1667, 0.3724], ["N", 0.3333, 0.5, 0.3724], ["N", 0.5, 0.8333, 0.3724], ["N", 0.5, 0.3333, 0.3724], ["N", 0.6667, 0.6667, 0.3724], ["N", 0.8333, 1.0, 0.3724], ["N", 0.6667, 0.1667, 0.3724], ["N", 0.8333, 0.5, 0.3724], ["N", 0.0, 0.8333, 0.3724], ["N", 1.0, 0.3333, 0.3724], ["H", 0.3333, 1.0, 0.3501], ["H", 0.1667, 0.1667, 0.3501], ["H", 0.3333, 0.5, 0.3501], ["H", 0.5, 0.8333, 0.3501], ["H", 0.6667, 0.6667, 0.3501], ["H", 0.6667, 0.1667, 0.3501], ["H", 0.8333, 0.5, 0.3501], ["H", 0.0, 0.8333, 0.3501], ["H", 1.0, 0.3333, 0.3501], ["Ga", 0.0001, 0.5037, 0.0012], ["Ga", 0.1625, 0.8352, 0.0008], ["Ga", 0.9964, 0.9998, 0.0013], ["Ga", 0.1672, 0.3337, 0.9982], ["Ga", 0.3284, 0.6656, 0.0006], ["Ga", 0.3319, 0.1681, 0.0005], ["Ga", 0.4982, 0.5022, 0.0009], ["Ga", 0.6633, 0.8324, 0.0004], ["Ga", 0.4967, 0.9955, 0.0002], ["Ga", 0.67, 0.3336, 0.0006], ["Ga", 0.8292, 0.6671, 0.0024], ["Ga", 0.8307, 0.1653, 0.9986], ["N", 0.1652, 0.6699, 0.015], ["N", 0.3325, 0.001, 0.0138], ["N", 0.164, 0.1672, 0.014], ["N", 0.3302, 0.4994, 0.0143], ["N", 0.4966, 0.8296, 0.0144], ["N", 0.5022, 0.3353, 0.0132], ["N", 0.6642, 0.668, 0.0151], ["N", 0.8294, 0.0006, 0.0141], ["N", 0.6642, 0.1637, 0.0136], ["N", 0.8329, 0.5017, 0.0153], ["N", 0.9962, 0.8337, 0.0151], ["N", 0.9983, 0.3332, 0.0124], ["Ga", 0.1667, 0.6674, 0.0571], ["Ga", 0.3334, 0.0001, 0.0566], ["Ga", 0.1662, 0.1672, 0.0566], ["Ga", 0.3325, 0.4998, 0.0567], ["Ga", 0.4995, 0.8325, 0.0568], ["Ga", 0.5006, 0.3338, 0.0564], ["Ga", 0.6662, 0.6671, 0.0573], ["Ga", 0.8326, 0.0002, 0.0566], ["Ga", 0.6665, 0.166, 0.0564], ["Ga", 0.8334, 0.5003, 0.0573], ["Ga", 0.9997, 0.8334, 0.0573], ["Ga", 0.0, 0.3329, 0.0559], ["N", 0.0, 0.5, 0.0708], ["N", 0.1667, 0.8333, 0.0708], ["N", 0.0, 0.0, 0.0708], ["N", 0.1667, 0.3333, 0.0708], ["N", 0.3333, 0.6667, 0.0708], ["N", 0.3333, 0.1667, 0.0708], ["N", 0.5, 0.5, 0.0708], ["N", 0.6667, 0.8333, 0.0708], ["N", 0.5, 0.0, 0.0708], ["N", 0.6667, 0.3333, 0.0708], ["N", 0.8333, 0.6667, 0.0708], ["N", 0.8333, 0.1667, 0.0708], ["Ga", 0.0, 0.5, 0.1136], ["Ga", 0.1667, 0.8333, 0.1136], ["Ga", 0.0, 0.0, 0.1136], ["Ga", 0.1667, 0.3333, 0.1136], ["Ga", 0.3333, 0.6667, 0.1136], ["Ga", 0.3333, 0.1667, 0.1136], ["Ga", 0.5, 0.5, 0.1136], ["Ga", 0.6667, 0.8333, 0.1136], ["Ga", 0.5, 0.0, 0.1136], ["Ga", 0.6667, 0.3333, 0.1136], ["Ga", 0.8333, 0.6667, 0.1136], ["Ga", 0.8333, 0.1667, 0.1136], ["N", 0.1667, 0.6667, 0.1276], ["N", 0.3333, 1.0, 0.1276], ["N", 0.1667, 0.1667, 0.1276], ["N", 0.3333, 0.5, 0.1276], ["N", 0.5, 0.8333, 0.1276], ["N", 0.5, 0.3333, 0.1276], ["N", 0.6667, 0.6667, 0.1276], ["N", 0.8333, 1.0, 0.1276], ["N", 0.6667, 0.1667, 0.1276], ["N", 0.8333, 0.5, 0.1276], ["N", 0.0, 0.8333, 0.1276], ["N", 1.0, 0.3333, 0.1276], ["Ga", 0.1667, 0.6667, 0.1704], ["Ga", 0.3333, 1.0, 0.1704], ["Ga", 0.1667, 0.1667, 0.1704], ["Ga", 0.3333, 0.5, 0.1704], ["Ga", 0.5, 0.8333, 0.1704], ["Ga", 0.5, 0.3333, 0.1704], ["Ga", 0.6667, 0.6667, 0.1704], ["Ga", 0.8333, 1.0, 0.1704], ["Ga", 0.6667, 0.1667, 0.1704], ["Ga", 0.8333, 0.5, 0.1704], ["Ga", 0.0, 0.8333, 0.1704], ["Ga", 1.0, 0.3333, 0.1704], ["N", 0.0, 0.5, 0.1844], ["N", 0.1667, 0.8333, 0.1844], ["N", 0.0, 0.0, 0.1844], ["N", 0.1667, 0.3333, 0.1844], ["N", 0.3333, 0.6667, 0.1844], ["N", 0.3333, 0.1667, 0.1844], ["N", 0.5, 0.5, 0.1844], ["N", 0.6667, 0.8333, 0.1844], ["N", 0.5, 0.0, 0.1844], ["N", 0.6667, 0.3333, 0.1844], ["N", 0.8333, 0.6667, 0.1844], ["N", 0.8333, 0.1667, 0.1844], ["Ga", 0.0, 0.5, 0.2272], ["Ga", 0.1667, 0.8333, 0.2272], ["Ga", 0.0, 0.0, 0.2272], ["Ga", 0.1667, 0.3333, 0.2272], ["Ga", 0.3333, 0.6667, 0.2272], ["Ga", 0.3333, 0.1667, 0.2272], ["Ga", 0.5, 0.5, 0.2272], ["Ga", 0.6667, 0.8333, 0.2272], ["Ga", 0.5, 0.0, 0.2272], ["Ga", 0.6667, 0.3333, 0.2272], ["Ga", 0.8333, 0.6667, 0.2272], ["Ga", 0.8333, 0.1667, 0.2272], ["N", 0.1667, 0.6667, 0.2412], ["N", 0.3333, 1.0, 0.2412], ["N", 0.1667, 0.1667, 0.2412], ["N", 0.3333, 0.5, 0.2412], ["N", 0.5, 0.8333, 0.2412], ["N", 0.5, 0.3333, 0.2412], ["N", 0.6667, 0.6667, 0.2412], ["N", 0.8333, 1.0, 0.2412], ["N", 0.6667, 0.1667, 0.2412], ["N", 0.8333, 0.5, 0.2412], ["N", 0.0, 0.8333, 0.2412], ["N", 1.0, 0.3333, 0.2412], ["H", 0.3333, 1.0, 0.2635], ["H", 0.1667, 0.1667, 0.2635], ["H", 0.3333, 0.5, 0.2635], ["H", 0.5, 0.8333, 0.2635], ["H", 0.6667, 0.6667, 0.2635], ["H", 0.6667, 0.1667, 0.2635], ["H", 0.8333, 0.5, 0.2635], ["H", 0.0, 0.8333, 0.2635], ["H", 1.0, 0.3333, 0.2635], ["O", 0.1877, 0.3424, 0.9582], ["Ti", 0.74, 0.2356, 0.9312], ["O", 0.2227, 0.3446, 0.8089], ["O", 0.4035, 0.3642, 0.8566], ["N", 0.0138, 0.8226, 0.7469], ["O", 0.6202, 0.4696, 0.812], ["O", 0.2056, 0.1164, 0.8573], ["O", 0.3233, 0.1747, 0.961], ["O", 0.0405, 0.9602, 0.801], ["O", 0.4565, 0.2976, 0.7591], ["O", 0.1911, 0.5172, 0.6981], ["N", 0.5858, 0.6573, 0.8537], ["Ti", 0.8088, 0.3943, 0.8716], ["Ti", 0.8593, 0.538, 0.9421], ["O", 0.9958, 0.6879, 0.9192], ["N", 0.4188, 0.1556, 0.8194], ["O", 0.2219, 0.8877, 0.804], ["O", 0.1339, 0.8283, 0.9611], ["Nb", 0.0443, 0.8157, 0.8285], ["Ti", 0.6762, 0.67, 0.6735], ["O", 0.6665, 0.508, 0.7005], ["Ti", 0.02, 0.1837, 0.6683], ["N", 0.9327, 0.8654, 0.8534], ["Ti", 0.7325, 0.6263, 0.834], ["O", 0.5016, 0.5327, 0.9614], ["O", 0.7814, 0.4202, 0.9113], ["Ti", 0.1662, 0.9488, 0.7689], ["Ti", 0.0364, 0.0235, 0.8762], ["Nb", 0.5312, 0.3384, 0.6806], ["N", 0.5874, 0.8873, 0.714], ["Ti", 0.5631, 0.7745, 0.8294], ["O", 0.7995, 0.6634, 0.6508], ["Nb", 0.1354, 0.6454, 0.6821], ["O", 0.6163, 0.2969, 0.8639], ["O", 0.1845, 0.3433, 0.6531], ["O", 0.7262, 0.9655, 0.8452], ["O", 0.9957, 0.4876, 0.8595], ["O", 0.2891, 0.6489, 0.9609], ["O", 0.4888, 0.6375, 0.6953], ["Ti", 0.2861, 0.5234, 0.7858], ["O", 0.5354, 0.973, 0.8138], ["N", 0.3527, 0.1589, 0.6536], ["O", 0.0338, 0.1529, 0.707], ["O", 0.3889, 0.7615, 0.8443], ["Nb", 0.5105, 0.8275, 0.6762], ["O", 0.3076, 0.8314, 0.9143], ["O", 0.4819, 0.9711, 0.6556], ["O", 0.9928, 0.6295, 0.7055], ["O", 0.3334, 0.9513, 0.7528], ["O", 0.4748, 0.1693, 0.7018], ["Ti", 0.7182, 0.1231, 0.8139], ["Nb", 0.1802, 0.5944, 0.8488], ["O", 0.8163, 0.1438, 0.9575], ["Ti", 0.3704, 0.9218, 0.8324], ["O", 0.1637, 0.9871, 0.6985], ["O", 0.3585, 0.3505, 0.7006], ["Nb", 0.4267, 0.1933, 0.8637], ["Ti", 0.2773, 0.5036, 0.9335], ["O", 0.2984, 0.3746, 0.9092], ["O", 0.0312, 0.5331, 0.6519], ["O", 0.8701, 0.1845, 0.6537], ["Ti", 0.3107, 0.2875, 0.7393], ["Ti", 0.0176, 0.9893, 0.7196], ["O", 0.5698, 0.863, 0.7675], ["Ti", 0.9911, 0.8531, 0.9364], ["O", 0.1654, 0.7691, 0.8517], ["Ti", 0.8848, 0.9738, 0.8182], ["N", 0.6735, 0.9879, 0.9081], ["Nb", 0.5451, 0.2919, 0.7951], ["Nb", 0.3243, 0.0171, 0.6782], ["O", 0.8085, 0.6545, 0.9613], ["Ti", 0.3262, 0.4931, 0.6808], ["Ti", 0.4912, 0.9601, 0.9227], ["O", 0.3238, 0.8085, 0.7014], ["O", 0.0155, 0.0377, 0.6517], ["O", 0.1632, 0.5572, 0.8098], ["O", 0.7374, 0.8022, 0.8081], ["O", 0.5645, 0.1486, 0.9199], ["O", 0.1632, 0.5461, 0.9138], ["O", 0.1161, 0.0068, 0.9133], ["O", 0.7874, 0.2246, 0.8471], ["O", 0.8501, 0.2642, 0.8977], ["O", 0.9056, 0.6691, 0.8102], ["Ti", 0.8109, 0.1011, 0.8767], ["O", 0.2991, 0.6684, 0.7572], ["O", 0.7944, 0.5538, 0.8604], ["Ti", 0.8001, 0.9804, 0.9347], ["O", 0.8538, 0.099, 0.7979], ["O", 0.2767, 0.4132, 0.7534], ["O", 0.4946, 0.9607, 0.961], ["O", 0.2535, 0.4776, 0.861], ["O", 0.6079, 0.5358, 0.906], ["O", 0.8202, 0.8159, 0.9199], ["Ti", 0.4697, 0.5217, 0.8831], ["Ti", 0.2106, 0.3007, 0.8452], ["N", 0.8336, 0.8086, 0.7037], ["O", 0.6681, 0.8288, 0.9596], ["O", 0.6487, 0.3351, 0.6531], ["O", 0.9722, 0.9787, 0.9614], ["O", 0.001, 0.1472, 0.8514], ["O", 0.3386, 0.6557, 0.6542], ["O", 0.5036, 0.4891, 0.654], ["O", 0.1916, 0.8251, 0.6556], ["O", 0.7289, 0.3503, 0.9621], ["O", 0.7091, 0.6716, 0.7518], ["Nb", 0.8543, 0.6808, 0.7262], ["O", 0.6843, 0.2425, 0.7905], ["Ti", 0.2565, 0.2017, 0.9286], ["Ti", 0.6175, 0.6578, 0.9351], ["Ti", 0.17, 0.6976, 0.9354], ["O", 0.4608, 0.6447, 0.9142], ["O", 0.8701, 0.9806, 0.7482], ["O", 0.3774, 0.1976, 0.9037], ["O", 0.9317, 0.0772, 0.9029], ["Nb", 0.4106, 0.8406, 0.7424], ["O", 0.1722, 0.1009, 0.7493], ["Nb", 0.6961, 0.8377, 0.7438], ["N", 0.6506, 0.8147, 0.6542], ["O", 0.4486, 0.6294, 0.8007], ["O", 0.0025, 0.5338, 0.9611], ["O", 0.4083, 0.0089, 0.8672]]}, "definitions": "The barrier for holes is the channel's valence edge less the insulator's, and that for electrons is the insulator's conduction edge less the channel's. By our own rule, the glass's valence edge passes over one filled level for every 20 anions, which in oxides usually puts it 0.2 to 0.7 eV under the highest, and with nitrogen can put it further. Its conduction edge passes over up to as many empty levels that are spread over fewer than ten atoms.", "run_times": ["r²SCAN and HSE06 on the channel's crystal (4 atoms): 11 s on 16 vCPUs (Intel Xeon).", "melt, quench and vibrations of the glass with PET-MAD, 6 runs (101 atoms): 1,855 to 2,249 s each on 4 vCPUs (AMD EPYC).", "r²SCAN relaxation of the glass in the DFT code, 6 runs (101 atoms): 320 to 1,122 s each on 16 vCPUs (Intel Xeon).", "levels of the glass in the DFT code, once with HSE06 and twice with dielectric-dependent PBE0, 6 runs (101 atoms): 328 to 439 s each on 16 vCPUs (Intel Xeon).", "melt and quench of the insulator on the channel with PET-MAD, 10 runs (289 atoms): 892 to 1,860 s each on 16 vCPUs (AMD EPYC, Intel Xeon).", "r²SCAN relaxation of the stack in the DFT code, 10 runs (379 atoms): 463 to 1,381 s each on 16 vCPUs (Intel Xeon)."]}